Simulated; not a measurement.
{"formula": "Mn3FeAsP3", "space_group": "Pm", "property": "magnetic ground state among collinear orders", "method": {"name": "r²SCAN", "program": "dft", "known_error": "On metals of V to Ni other than oxides and halides in our tests, it told rightly whether a magnet has a net moment or is an antiferromagnet in 82 of 96, made strong magnets' net moments 14% too large on average, and gave moments to 13 of 22 that have no magnetic order. Its competing phases and elements may have used any of our builds. Put on one zero, their energies agreed within 0.13 meV per atom in nine of ten, but about one magnetic run in fifty ended in another state."}, "notes": ["The moments are spins alone, and a site's is that within a sphere whose radius is about 0.4 of its atom's shortest bond.", "A label such as Mn1 counts that element's sites, in the structure's order.", "r²SCAN puts the magnetic metals Cr, Fe and Co too low in energy beside many of their compounds, so one that has been made can seem unstable, most of all where that element is among its competing phases.", "Plain r²SCAN's moments in the antiferromagnetic metals that we tested were about right where the measured ones are large, but 1 to 2 μB too high where those are about 2 μB or less. Plain r²SCAN also gives moments, small or large, to many metals that have no magnetic order."], "caution": "Some of these results are doubtful; see the notes after them.", "structure": {"cell": {"a": 5.326, "b": 3.256, "c": 5.945, "beta": 89.77}, "sites": [["Mn", "1a", 0, 0, 0], ["Mn", "1a", 0.4832, 0, 0.0902], ["Mn", "1b", 0.0025, 0.5, 0.617], ["Fe", "1b", 0.4895, 0.5, 0.5058], ["As", "1a", 0.7969, 0, 0.379], ["P", "1a", 0.3038, 0, 0.7237], ["P", "1b", 0.1943, 0.5, 0.2331], ["P", "1b", 0.6869, 0.5, 0.869]], "relaxed_in": "r²SCAN", "starting_structure": "a calculated one, made by putting other elements into a structure from the Materials Project or the Crystallography Open Database and relaxing it with the learned potential PET-OMat"}, "values": {"magnetic_order": "antiferromagnetic", "kind_of_order_is_decided_in_this_method": true, "net_moment_μB_per_formula_unit": 0.0, "site_moments_μB": {"Mn1": [2.52, -2.52], "Mn2": [2.42, -2.42], "Mn3": [2.33, -2.33], "Fe": [1.48, -1.48], "As": [0.04, -0.04], "P1": [0.08, -0.08], "P2": [0.05, -0.05]}, "list_of_orders": [{"order": "the ground state's order (spins opposed in all of the Fe–Mn3 pairs at 2.63 Å, none of the Mn1–Mn2 pairs at 2.69 Å, none of the Mn1–Mn3 pairs at 2.75 Å, all of the Mn1–Mn2 pairs at 2.82 Å and none of the Fe–Mn2 pairs at 2.90 Å)", "energy_meV_per_magnetic_atom": -51}, {"order": "spins opposed in all of the Fe–Mn3 pairs at 2.63 Å, none of the Mn1–Mn2 pairs at 2.69 Å, none of the Mn1–Mn3 pairs at 2.75 Å, none of the Mn1–Mn2 pairs at 2.82 Å and none of the Fe–Mn2 pairs at 2.90 Å", "energy_meV_per_magnetic_atom": -43}, {"order": "spins opposed in none of the Fe–Mn3 pairs at 2.63 Å, all of the Mn1–Mn2 pairs at 2.69 Å, none of the Mn1–Mn3 pairs at 2.75 Å, none of the Mn1–Mn2 pairs at 2.82 Å and none of the Fe–Mn2 pairs at 2.90 Å (1.8 μB on Fe)", "energy_meV_per_magnetic_atom": -39}, {"order": "Fe opposed to Mn (spins opposed in all of the Fe–Mn3 pairs at 2.63 Å, none of the Mn1–Mn2 pairs at 2.69 Å, none of the Mn1–Mn3 pairs at 2.75 Å, none of the Mn1–Mn2 pairs at 2.82 Å and all of the Fe–Mn2 pairs at 2.90 Å)", "energy_meV_per_magnetic_atom": -23}, {"order": "parallel spins", "energy_meV_per_magnetic_atom": 0}]}, "ground_state": {"method": "r²SCAN", "program": "dft", "energy_above_hull_meV_per_atom": 64}, "notes_on_the_results": {"notes": ["By their coarse meshes of k-points, the list's energies can be several meV off.", "Spins are parallel out to 2.63 Å, and opposed in all of the Fe–Mn3 pairs at 2.67 Å and in none of the Mn1–Mn3 pairs at 2.80 Å. The spins form (1 0 −1) layers 1.6 to 2.4 Å apart, two up and two down.", "This is the lowest state found from 42 collinear starts. The list's distances and energies, per Mn or Fe atom, are from rougher runs with fewer k-points, on the structure relaxed from parallel spins. With the two compared states relaxed and with the full k-points, this state lies 70 meV per Mn or Fe atom below parallel spins. The list leaves out further states, from −17.5 up."]}}